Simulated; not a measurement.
{"material": "NbC on InAlAs₂(001)", "family": "semiconductors under one contact", "design": {"semiconductor": "InAlAs2", "face": "(001)", "contact": "NbC"}, "name": "NbC on InAlAs₂(001)", "semiconductor": "InAlAs2", "semiconductor_face": "(001)", "contact": "NbC", "contact_structure": "rock salt", "contact_space_group": "Fm-3m", "spin": "none, so any magnetic order is left out", "terminating_element": null, "segregated_element": null, "method": "Periodic cells of alternating semiconductor and contact, each with two interfaces and its own orientation of the contact, which takes the strain. The learned potential PET-MAD chose each cell's endings and arrangement. Our DFT code then relaxed all but the semiconductor's middle in r²SCAN (PAW, 480 eV). A barrier joins r²SCAN's Fermi level to the bulk's HSE06 band edges through the electrostatic potential in that middle, with spin–orbit coupling in the valence edge. It and the interface energy are means of the cell's two interfaces. The interface energy is against the bulk semiconductor and the strained contact, whose strain energy is the learned potential's, at the chemical potentials given, which are in the middle of any range that is left free, and against the pure element for any added atoms. That with no reservoir has each cell at the potentials that favour it least, of those that the two crystals allow with the difference between the two mixed elements held as given. A relaxation has settled once its forces are under 0.12 eV/Å and the next step promises under 0.03 eV, or once they are under 0.35 eV/Å and two steps have gained under 0.03 eV.", "check_against_measurements": {"summary": "The calculated electron barriers were compared with 84 published values, for cleanly laid metals and a few silicides on 16 semiconductors, and their difference between two semiconductors under one contact was 0.42 eV off (root mean square), or 0.38 eV without two partly finished cases. Diamond, SiC, GaN and ZnO were then set aside, as their barriers had been 0.6 to 1.2 eV off in separate checks of changing the contact, and on the other eleven it was 0.30 eV off, against 0.58 eV for predicting none, with barriers that were 0.16 eV too low on average, and nearly 0.4 eV on ZnS, ZnTe and CdTe. The difference between two contacts on one III–V crystal was worse than predicting none, and so was that between two nitrides or other such compounds on Si or Ge. On Ge, counting a later comparison, six of the seven contacts that were calculated under 0.35 eV measure 0.49 to 0.60. The ordered alloys, InAs, GaSb, AlSb, AlP, BP, BAs, BeTe, CdSe, the polar faces of CdS, compound contacts on any of these but Si and Ge, hole barriers, interface energies and the effect of changing the face are unchecked.", "properties": {"electron barrier": {"bar": "missed, with an error in a change of 0.42 eV, against a bar of 0.40 and 1.50 for predicting no change, once two partly finished cases are counted", "least_change_taken_as_resolved": "0.45 eV"}}, "failed": {"a barrier's change between two contacts on one III–V crystal": "an error in a change of 0.22 eV, against a bar of 0.40 and 0.17 for predicting no change", "a barrier's change between two nitrides or other such compounds on Si or Ge": "an error in a change of 0.36 eV, against a bar of 0.40 and 0.26 for predicting no change"}}, "notes": ["arsenic's chemical potential is against its layers as r²SCAN relaxed them, which lie much further apart than in grey arsenic", "every interface is clean and at 0 K; the search lets the outer 3 to 4 Å of each crystal mix, which for a reactive metal can take up most or all of the contact, as that may be only 11 Å thick", "the search is short and can miss the lowest arrangement, and the barriers have no image lowering or band bending", "the k-mesh is shifted to leave out the zone's centre, so states at a band's very edge aren't sampled; a negative barrier means that the Fermi level lies in the band, and its size is rough", "VASP supplied the band edges' small steps from the k-mesh to the true extrema, and the spin–orbit shift", "the two mixed elements' chemical potentials differ as the energies of formation of InAs and AlAs do, or as nearly as the contact allows", "InAlAs₂ is an ordered crystal, which stands for the alloy with equal parts"], "caution": "Some of these results are doubtful; see the notes after them.", "electron_barrier_eV": 0.66, "hole_barrier_eV": 0.7, "hse06_band_gap_eV": 1.36, "interface_energy_J_per_m2": 1.16, "interface_energy_with_no_reservoir_J_per_m2": 1.77, "values_are": "means over the cells", "cells_without_a_result": 0, "barrier_standard_error_eV": 0.14, "barrier_standard_error_is": "from the difference between a cell's two interfaces", "chemical_potentials_against_the_elements_eV": {"In": -0.37, "Al": -0.85, "As": -0.37, "Nb": -0.69, "C": -0.69}, "cells": [{"contact_face": "(110)", "contact_strains_percent": [3.7, -2.3], "area_angstrom2": 86.3, "formula": "C37Al19As42In20Nb47", "electron_barrier_eV": 0.78, "hole_barrier_eV": 0.58, "interface_energy_J_per_m2": 1.14, "k_mesh": [4, 4, 1], "largest_force_eV_per_angstrom": 0.092, "relaxation_settled": true, "thickest_mixed_layer_angstrom": 0.0, "contact_atoms": 84, "contact_atoms_over_3.6_angstrom_from_the_semiconductors": 52, "structure_from_the_learned_potential": {"lattice_angstrom": [[4.156, 8.311, 0.0], [-8.311, 4.156, 0.0], [4.387, 1.444, 35.839]], "species": ["C", "C", "C", "Nb", "Nb", "C", "C", "C", "Nb", "Nb", "Nb", "Nb", "Nb", "Nb", "Nb", "Nb", "Nb", "Nb", "C", "C", "C", "C", "C", "C", "Nb", "Nb", "Nb", "Nb", "Nb", "As", "As", "As", "As", "As", "As", "In", "In", "In", "In", "In", "As", "As", "As", "As", "As", "Al", "Al", "Al", "Al", "Al", "As", "As", "As", "As", "As", "In", "In", "In", "In", "In", "As", "As", "As", "As", "As", "Al", "Al", "Al", "Al", "Al", "As", "As", "As", "As", "As", "In", "In", "In", "In", "In", "As", "As", "As", "As", "As", "Al", "Al", "Al", "Al", "Al", "As", "As", "As", "As", "As", "In", "In", "In", "In", "In", "As", "Al", "As", "As", "As", "Al", "Al", "As", "Al", "As", "C", "Nb", "Nb", "Nb", "Nb", "Nb", "Nb", "C", "C", "C", "C", "C", "Nb", "Nb", "C", "Nb", "Nb", "Nb", "Nb", "Nb", "C", "Nb", "Nb", "Nb", "Nb", "C", "Nb", "C", "C", "C", "C", "Nb", "Nb", "Nb", "Nb", "Nb", "Nb", "C", "C", "C", "C", "C", "C", "Nb", "Nb", "Nb", "Nb", "Nb", "Nb", "C", "C", "C", "C", "C", "C"], "cartesian_positions_angstrom": [[2.61, 5.322, -16.298], [-2.906, 8.098, -16.286], [-0.137, 6.749, -16.271], [-1.899, 10.23, -16.292], [3.718, 7.413, -16.281], [-2.219, 2.562, -16.191], [0.548, 1.163, -16.203], [-4.98, 3.944, -16.194], [-1.191, 4.638, -16.161], [1.56, 3.223, -16.182], [-3.946, 5.992, -16.18], [0.906, 8.814, -16.179], [1.279, 6.042, -14.821], [-4.309, 8.783, -14.834], [-1.517, 7.502, -14.811], [-0.841, 1.858, -14.681], [-6.377, 4.622, -14.685], [-3.625, 3.211, -14.656], [-5.34, 6.705, -14.615], [0.204, 3.96, -14.581], [-0.472, 9.495, -14.635], [2.27, 8.085, -14.634], [-2.551, 5.378, -14.584], [-3.285, 10.859, -14.636], [-1.918, 10.049, -13.248], [3.498, 7.216, -13.265], [-1.068, 4.931, -13.125], [1.656, 3.35, -13.14], [-3.889, 6.174, -13.183], [0.455, 1.083, -12.454], [-4.946, 3.937, -12.415], [-2.126, 2.654, -12.449], [1.278, 5.814, -12.177], [-4.268, 8.713, -12.145], [-1.756, 7.575, -12.145], [-6.223, 6.669, -10.356], [-2.086, 10.33, -10.344], [-1.935, 5.571, -10.271], [-2.092, 1.459, -10.039], [2.034, 6.972, -9.892], [0.06, 2.121, -8.628], [-0.061, 10.404, -8.616], [-4.115, 6.198, -8.761], [-0.059, 6.238, -8.494], [-4.101, 10.407, -8.602], [-4.173, 4.185, -7.298], [-4.131, 8.267, -7.322], [0.061, 0.037, -7.252], [0.013, 4.148, -7.21], [-0.065, 8.351, -7.21], [-6.206, 4.164, -5.888], [-6.196, 8.295, -5.917], [2.086, 8.315, -5.929], [-2.097, 4.157, -5.911], [-2.119, 8.314, -5.88], [-2.078, 10.389, -4.298], [-6.233, 6.233, -4.298], [2.078, 6.233, -4.298], [-2.078, 2.078, -4.298], [-2.078, 6.233, -4.298], [-4.156, 2.078, -2.695], [-4.156, 6.233, -2.695], [-4.156, 10.389, -2.695], [0.0, 2.078, -2.695], [0.0, 6.233, -2.695], [-4.156, 4.156, -1.348], [-4.156, 8.311, -1.348], [0.0, 0.0, -1.348], [0.0, 4.156, -1.348], [0.0, 8.311, -1.348], [-6.233, 4.156, 0.0], [-6.233, 8.311, 0.0], [2.078, 8.311, 0.0], [-2.078, 4.156, 0.0], [-2.078, 8.311, 0.0], [-2.078, 10.389, 1.603], [-6.233, 6.233, 1.603], [2.078, 6.233, 1.603], [-2.078, 2.078, 1.603], [-2.078, 6.233, 1.603], [-4.156, 2.078, 3.206], [-4.156, 6.233, 3.206], [-4.156, 10.389, 3.206], [0.0, 2.078, 3.206], [0.0, 6.233, 3.206], [-4.156, 4.156, 4.554], [-4.156, 8.311, 4.554], [0.0, 0.0, 4.554], [0.0, 4.156, 4.554], [0.0, 8.311, 4.554], [-6.236, 4.282, 5.857], [-6.204, 8.223, 5.996], [2.069, 8.282, 5.837], [-2.091, 4.136, 5.915], [-2.075, 8.314, 5.969], [-1.356, 2.015, 7.325], [-2.619, 10.506, 7.321], [-1.944, 6.195, 7.528], [2.412, 6.251, 7.48], [-6.751, 6.166, 7.722], [0.228, 5.67, 9.056], [-4.092, 11.973, 9.308], [-2.745, 1.394, 9.542], [-5.535, 3.02, 9.601], [-3.623, 6.249, 9.615], [0.393, 7.639, 10.371], [-6.118, 5.493, 10.516], [-4.901, 10.009, 10.748], [-3.255, 4.051, 10.71], [-0.244, 2.695, 10.941], [-1.062, 8.193, 11.624], [0.906, 4.855, 11.674], [2.847, 8.761, 11.659], [-0.071, 10.064, 11.731], [-1.898, 6.305, 11.733], [-4.687, 7.569, 11.753], [-2.8, 11.469, 11.801], [-0.558, 5.396, 13.128], [-2.66, 1.264, 13.126], [-3.364, 6.773, 13.17], [-6.137, 8.156, 13.177], [-5.485, 2.62, 13.215], [-1.62, 3.314, 13.195], [-7.151, 6.051, 13.168], [-8.242, 4.008, 13.217], [-4.453, 4.687, 13.265], [0.446, 7.502, 13.306], [-2.301, 8.834, 13.336], [-5.08, 10.235, 13.404], [0.797, 4.709, 14.738], [-0.245, 2.628, 14.702], [-1.303, 0.552, 14.736], [-1.974, 6.047, 14.735], [-4.758, 7.455, 14.755], [-4.036, 1.96, 14.748], [-3.029, 4.019, 14.724], [-6.846, 3.325, 14.788], [-5.803, 5.397, 14.767], [-0.949, 8.165, 14.822], [1.829, 6.779, 14.854], [-3.737, 9.541, 14.878], [-5.124, 10.231, 16.466], [-7.19, 6.102, 16.371], [0.434, 7.465, 16.41], [-1.64, 3.328, 16.344], [-2.354, 8.854, 16.426], [-4.41, 4.709, 16.359], [-3.358, 6.768, 16.4], [-5.444, 2.618, 16.381], [-6.14, 8.157, 16.405], [-8.235, 4.012, 16.384], [-0.594, 5.386, 16.4], [-2.68, 1.241, 16.378], [0.78, 4.687, 18.037], [-1.276, 0.592, 17.958], [-1.969, 6.11, 18.041], [-4.081, 1.898, 17.968], [-4.766, 7.459, 18.032], [-6.827, 3.358, 17.96], [-5.797, 5.402, 17.976], [-3.719, 9.55, 18.035], [-0.253, 2.637, 17.977], [1.818, 6.785, 18.035], [-3.023, 4.007, 17.934], [-0.949, 8.155, 18.027]]}, "structure_relaxed_in_r2scan": {"lattice_angstrom": [[4.156, 8.311, 0.0], [-8.311, 4.156, 0.0], [4.371, 1.455, 35.861]], "species": ["C", "C", "C", "Nb", "Nb", "C", "C", "C", "Nb", "Nb", "Nb", "Nb", "Nb", "Nb", "Nb", "Nb", "Nb", "Nb", "C", "C", "C", "C", "C", "C", "Nb", "Nb", "Nb", "Nb", "Nb", "As", "As", "As", "As", "As", "As", "In", "In", "In", "In", "In", "As", "As", "As", "As", "As", "Al", "Al", "Al", "Al", "Al", "As", "As", "As", "As", "As", "In", "In", "In", "In", "In", "As", "As", "As", "As", "As", "Al", "Al", "Al", "Al", "Al", "As", "As", "As", "As", "As", "In", "In", "In", "In", "In", "As", "As", "As", "As", "As", "Al", "Al", "Al", "Al", "Al", "As", "As", "As", "As", "As", "In", "In", "In", "In", "In", "As", "Al", "As", "As", "As", "Al", "Al", "As", "Al", "As", "C", "Nb", "Nb", "Nb", "Nb", "Nb", "Nb", "C", "C", "C", "C", "C", "Nb", "Nb", "C", "Nb", "Nb", "Nb", "Nb", "Nb", "C", "Nb", "Nb", "Nb", "Nb", "C", "Nb", "C", "C", "C", "C", "Nb", "Nb", "Nb", "Nb", "Nb", "Nb", "C", "C", "C", "C", "C", "C", "Nb", "Nb", "Nb", "Nb", "Nb", "Nb", "C", "C", "C", "C", "C", "C"], "cartesian_positions_angstrom": [[2.75, 5.185, -16.282], [-2.782, 7.997, -16.278], [0.003, 6.632, -16.27], [-1.789, 10.064, -16.281], [3.823, 7.251, -16.275], [-2.081, 2.442, -16.198], [0.697, 1.048, -16.212], [-4.842, 3.835, -16.206], [-1.051, 4.526, -16.176], [1.74, 3.15, -16.233], [-3.802, 5.935, -16.21], [1.052, 8.695, -16.164], [1.393, 5.911, -14.817], [-4.186, 8.629, -14.781], [-1.368, 7.424, -14.811], [-0.7, 1.714, -14.712], [-6.227, 4.545, -14.655], [-3.508, 3.088, -14.671], [-5.226, 6.589, -14.649], [0.346, 3.861, -14.611], [-0.355, 9.41, -14.665], [2.45, 7.953, -14.663], [-2.414, 5.274, -14.627], [-3.145, 10.73, -14.632], [-1.744, 9.994, -13.241], [3.645, 7.089, -13.272], [-0.937, 4.894, -13.125], [1.691, 3.134, -13.181], [-3.73, 6.081, -13.223], [0.6, 0.903, -12.403], [-4.749, 3.845, -12.376], [-1.874, 2.587, -12.425], [1.438, 5.661, -12.175], [-4.225, 8.497, -12.056], [-1.575, 7.499, -12.16], [-6.267, 6.62, -10.276], [-2.073, 10.302, -10.326], [-1.927, 5.492, -10.287], [-2.09, 1.415, -10.003], [2.007, 6.933, -9.908], [0.029, 2.115, -8.584], [-0.058, 10.396, -8.604], [-4.099, 6.193, -8.765], [-0.077, 6.22, -8.498], [-4.112, 10.393, -8.629], [-4.175, 4.186, -7.29], [-4.131, 8.265, -7.326], [0.061, 0.007, -7.243], [0.014, 4.154, -7.185], [-0.067, 8.328, -7.209], [-6.205, 4.16, -5.884], [-6.186, 8.296, -5.91], [2.083, 8.31, -5.925], [-2.102, 4.158, -5.902], [-2.125, 8.315, -5.879], [-2.078, 10.389, -4.298], [-6.233, 6.233, -4.298], [2.078, 6.233, -4.298], [-2.078, 2.078, -4.298], [-2.078, 6.233, -4.298], [-4.156, 2.078, -2.695], [-4.156, 6.233, -2.695], [-4.156, 10.389, -2.695], [0.0, 2.078, -2.695], [0.0, 6.233, -2.695], [-4.156, 4.156, -1.348], [-4.156, 8.311, -1.348], [0.0, 0.0, -1.348], [0.0, 4.156, -1.348], [0.0, 8.311, -1.348], [-6.233, 4.156, 0.0], [-6.233, 8.311, 0.0], [2.078, 8.311, 0.0], [-2.078, 4.156, 0.0], [-2.078, 8.311, 0.0], [-2.078, 10.389, 1.603], [-6.233, 6.233, 1.603], [2.078, 6.233, 1.603], [-2.078, 2.078, 1.603], [-2.078, 6.233, 1.603], [-4.156, 2.078, 3.206], [-4.156, 6.233, 3.206], [-4.156, 10.389, 3.206], [0.0, 2.078, 3.206], [0.0, 6.233, 3.206], [-4.156, 4.156, 4.554], [-4.156, 8.311, 4.554], [0.0, 0.0, 4.554], [0.0, 4.156, 4.554], [0.0, 8.311, 4.554], [-6.237, 4.322, 5.848], [-6.197, 8.208, 5.978], [2.068, 8.296, 5.832], [-2.097, 4.148, 5.914], [-2.072, 8.332, 5.984], [-1.288, 2.04, 7.29], [-2.461, 10.561, 7.338], [-1.87, 6.198, 7.542], [2.324, 6.23, 7.461], [-6.75, 6.193, 7.766], [0.256, 5.47, 9.08], [-4.259, 11.694, 9.345], [-2.477, 1.029, 9.522], [-5.324, 2.885, 9.638], [-3.492, 6.227, 9.661], [0.54, 7.417, 10.442], [-6.045, 5.34, 10.359], [-4.721, 9.701, 10.77], [-3.25, 4.025, 10.705], [-0.042, 2.602, 10.951], [-0.923, 8.065, 11.63], [0.99, 4.741, 11.768], [2.978, 8.803, 11.763], [0.078, 9.927, 11.762], [-1.782, 6.2, 11.814], [-4.607, 7.332, 11.823], [-2.708, 11.33, 11.785], [-0.442, 5.292, 13.223], [-2.55, 1.15, 13.225], [-3.247, 6.664, 13.246], [-6.035, 8.038, 13.236], [-5.363, 2.516, 13.227], [-1.472, 3.22, 13.248], [-7.077, 5.973, 13.247], [-8.118, 3.884, 13.242], [-4.309, 4.536, 13.35], [0.548, 7.394, 13.353], [-2.165, 8.732, 13.35], [-4.959, 10.113, 13.416], [0.945, 4.632, 14.813], [-0.12, 2.529, 14.777], [-1.197, 0.391, 14.8], [-1.874, 5.949, 14.808], [-4.634, 7.344, 14.803], [-3.916, 1.857, 14.814], [-2.902, 3.896, 14.784], [-6.718, 3.204, 14.798], [-5.681, 5.27, 14.804], [-0.842, 8.067, 14.863], [1.955, 6.68, 14.882], [-3.617, 9.422, 14.888], [-4.996, 10.124, 16.476], [-7.046, 5.991, 16.413], [0.537, 7.34, 16.425], [-1.51, 3.25, 16.356], [-2.261, 8.718, 16.431], [-4.266, 4.613, 16.409], [-3.246, 6.665, 16.445], [-5.331, 2.515, 16.416], [-6.024, 8.061, 16.44], [-8.107, 3.9, 16.415], [-0.47, 5.286, 16.442], [-2.555, 1.134, 16.416], [0.909, 4.551, 18.06], [-1.143, 0.496, 17.994], [-1.89, 5.914, 18.06], [-3.924, 1.856, 18.018], [-4.683, 7.302, 18.025], [-6.692, 3.283, 17.992], [-5.673, 5.295, 18.009], [-3.606, 9.441, 18.045], [-0.132, 2.533, 18.01], [1.935, 6.664, 18.04], [-2.893, 3.914, 17.97], [-0.837, 8.048, 18.032]]}}, {"contact_face": "(111)", "contact_strains_percent": [3.1, -3.7], "area_angstrom2": 103.6, "formula": "C60Al23As46In22Nb72", "electron_barrier_eV": 0.52, "hole_barrier_eV": 0.84, "interface_energy_J_per_m2": 1.01, "rough_electron_barriers_at_the_semiconductors_upper_and_lower_faces_from_the_field_in_its_middle_eV": [1.05, -0.02], "k_mesh": [4, 2, 1], "largest_force_eV_per_angstrom": 0.097, "relaxation_settled": true, "thickest_mixed_layer_angstrom": 0.0, "contact_atoms": 132, "contact_atoms_over_3.6_angstrom_from_the_semiconductors": 99, "structure_from_the_learned_potential": {"lattice_angstrom": [[4.156, 8.311, 0.0], [-8.311, 8.311, 0.0], [2.228, 2.887, 37.175]], "species": ["Nb", "Nb", "Nb", "Nb", "Nb", "Nb", "Nb", "Nb", "Nb", "Nb", "Nb", "Nb", "C", "C", "C", "C", "C", "C", "C", "C", "C", "C", "C", "C", "Nb", "Nb", "Nb", "Nb", "Nb", "Nb", "Nb", "Nb", "Nb", "Nb", "Nb", "Nb", "As", "As", "As", "As", "As", "In", "In", "In", "Al", "Al", "Al", "Al", "Al", "Al", "As", "As", "As", "As", "As", "As", "In", "In", "In", "In", "In", "In", "As", "As", "As", "As", "As", "As", "Al", "Al", "Al", "Al", "Al", "Al", "As", "As", "As", "As", "As", "As", "In", "In", "In", "In", "In", "In", "As", "As", "As", "As", "As", "As", "Al", "Al", "Al", "Al", "Al", "Al", "As", "As", "As", "As", "As", "As", "In", "In", "In", "In", "In", "In", "As", "As", "As", "As", "As", "As", "Al", "Al", "Al", "In", "Al", "Al", "As", "As", "As", "As", "As", "Nb", "Nb", "Nb", "Nb", "Nb", "Nb", "Nb", "Nb", "Nb", "Nb", "Nb", "Nb", "C", "C", "C", "C", "C", "C", "C", "C", "C", "C", "C", "C", "Nb", "Nb", "Nb", "Nb", "Nb", "Nb", "Nb", "Nb", "Nb", "Nb", "Nb", "Nb", "C", "C", "C", "C", "C", "C", "C", "C", "C", "C", "C", "C", "Nb", "Nb", "Nb", "Nb", "Nb", "Nb", "Nb", "Nb", "Nb", "Nb", "Nb", "Nb", "C", "C", "C", "C", "C", "C", "C", "C", "C", "C", "C", "C", "Nb", "Nb", "Nb", "Nb", "Nb", "Nb", "Nb", "Nb", "Nb", "Nb", "Nb", "Nb", "C", "C", "C", "C", "C", "C", "C", "C", "C", "C", "C", "C"], "cartesian_positions_angstrom": [[3.017, 7.75, -13.267], [-3.213, 7.76, -13.279], [0.258, 2.226, -13.251], [-6.336, 7.806, -13.306], [-4.989, 10.528, -13.255], [-4.581, 4.98, -13.294], [-1.805, 10.505, -13.282], [-3.6, 13.282, -13.257], [1.3, 10.522, -13.244], [-1.489, 4.97, -13.192], [-0.103, 7.724, -13.226], [1.619, 4.953, -13.184], [-5.174, 14.203, -11.934], [-4.83, 8.698, -11.947], [0.035, 5.9, -11.879], [-3.08, 5.914, -11.945], [-2.046, 14.233, -12.082], [-7.913, 8.687, -11.952], [-1.706, 8.646, -11.938], [-3.455, 11.45, -11.97], [1.409, 8.649, -11.929], [-6.539, 11.479, -11.817], [-1.378, 3.177, -11.858], [-0.279, 11.427, -11.958], [-1.211, 1.318, -10.85], [-3.307, 9.654, -10.838], [-3.611, 15.125, -10.874], [-6.424, 9.659, -10.718], [-4.711, 6.822, -10.866], [1.59, 6.811, -10.69], [-1.894, 12.405, -10.954], [-1.587, 6.815, -10.675], [0.134, 4.096, -10.663], [-3.053, 4.12, -10.696], [-4.955, 12.404, -10.672], [-0.202, 9.57, -10.796], [0.195, 1.951, -8.618], [0.034, 6.009, -8.68], [-4.731, 10.298, -8.677], [-4.965, 14.576, -8.636], [-3.32, 6.422, -8.629], [-1.7, 10.731, -8.566], [-6.241, 5.892, -8.606], [1.452, 10.382, -8.543], [0.426, 12.621, -7.42], [-4.19, 8.324, -7.256], [-4.397, 12.433, -7.438], [-0.141, -0.082, -7.196], [0.1, 4.041, -7.242], [-0.194, 8.252, -7.676], [-2.013, 12.521, -6.271], [-6.298, 8.24, -5.943], [-6.216, 12.45, -5.849], [1.876, 8.337, -5.973], [-1.911, 4.167, -5.827], [-2.079, 8.361, -5.97], [-2.078, 10.389, -4.298], [-6.233, 6.233, -4.298], [-6.233, 10.389, -4.298], [2.078, 6.233, -4.298], [2.078, 10.389, -4.298], [-2.078, 6.233, -4.298], [0.0, 10.389, -2.695], [-4.156, 6.233, -2.695], [-4.156, 10.389, -2.695], [-4.156, 14.545, -2.695], [0.0, 2.078, -2.695], [0.0, 6.233, -2.695], [0.0, 12.467, -1.348], [-4.156, 8.311, -1.348], [-4.156, 12.467, -1.348], [0.0, 0.0, -1.348], [0.0, 4.156, -1.348], [0.0, 8.311, -1.348], [-2.078, 12.467, 0.0], [-6.233, 8.311, 0.0], [-6.233, 12.467, 0.0], [2.078, 8.311, 0.0], [-2.078, 4.156, 0.0], [-2.078, 8.311, 0.0], [-2.078, 10.389, 1.603], [-6.233, 6.233, 1.603], [-6.233, 10.389, 1.603], [2.078, 6.233, 1.603], [2.078, 10.389, 1.603], [-2.078, 6.233, 1.603], [0.0, 10.389, 3.206], [-4.156, 6.233, 3.206], [-4.156, 10.389, 3.206], [-4.156, 14.545, 3.206], [0.0, 2.078, 3.206], [0.0, 6.233, 3.206], [0.0, 12.467, 4.554], [-4.156, 8.311, 4.554], [-4.156, 12.467, 4.554], [0.0, 0.0, 4.554], [0.0, 4.156, 4.554], [0.0, 8.311, 4.554], [-2.099, 12.467, 5.919], [-6.244, 8.321, 5.894], [-6.237, 12.52, 5.929], [2.087, 8.27, 5.9], [-2.057, 4.13, 5.893], [-2.076, 8.343, 5.87], [-1.95, 6.258, 7.427], [-6.288, 10.413, 7.487], [-2.324, 14.572, 7.518], [-2.032, 2.038, 7.493], [-2.035, 10.381, 7.53], [2.151, 6.261, 7.626], [-4.171, 6.015, 8.749], [-4.178, 10.261, 9.08], [0.058, 10.122, 9.119], [0.008, 2.073, 9.158], [0.008, 6.451, 9.188], [-4.206, 14.424, 9.342], [-4.178, 8.032, 10.045], [0.047, 12.314, 10.101], [-0.012, 4.257, 10.229], [3.599, 8.288, 10.865], [0.282, 8.357, 10.968], [-4.207, 11.248, 11.32], [2.083, 4.651, 11.541], [-1.877, 12.534, 11.554], [-2.133, 4.196, 11.553], [-2.318, 7.757, 11.575], [-5.99, 7.762, 11.62], [-4.164, 8.706, 13.478], [0.31, 11.527, 13.472], [2.042, 8.691, 13.462], [-4.577, 14.211, 13.511], [0.708, 5.868, 13.533], [-2.434, 5.94, 13.533], [-5.606, 5.94, 13.544], [-0.725, 3.183, 13.532], [-1.03, 8.68, 13.573], [-7.295, 8.682, 13.585], [-5.858, 11.449, 13.644], [-2.78, 11.461, 13.681], [2.178, 6.871, 14.631], [-4.047, 6.874, 14.666], [0.496, 9.67, 14.662], [-0.92, 6.869, 14.689], [-3.037, 15.165, 14.692], [-0.621, 1.333, 14.677], [0.798, 4.088, 14.722], [-2.302, 4.05, 14.706], [-5.772, 9.588, 14.729], [-2.641, 9.598, 14.727], [-4.397, 12.425, 14.76], [-1.24, 12.402, 14.768], [-3.891, 5.029, 16.01], [1.984, 10.537, 16.004], [3.684, 7.798, 16.011], [-5.632, 7.788, 16.025], [-0.804, 5.04, 16.018], [0.604, 7.8, 16.014], [-1.105, 10.542, 16.029], [-2.861, 13.339, 16.031], [-2.536, 7.805, 16.039], [0.927, 2.24, 16.037], [2.317, 5.035, 16.034], [-4.258, 10.521, 16.078], [2.114, 8.725, 17.349], [-4.464, 14.275, 17.346], [-2.719, 11.488, 17.355], [-0.986, 8.712, 17.354], [0.726, 5.966, 17.345], [-5.854, 11.503, 17.346], [-4.12, 8.71, 17.371], [-2.374, 5.954, 17.364], [-0.659, 3.191, 17.346], [-7.246, 8.713, 17.345], [-5.49, 5.95, 17.36], [0.397, 11.5, 17.351], [-0.859, 6.886, 18.689], [0.866, 4.121, 18.67], [-5.726, 9.667, 18.669], [-3.97, 6.874, 18.683], [-2.249, 4.121, 18.683], [-0.524, 1.354, 18.674], [-2.941, 15.202, 18.68], [-1.209, 12.436, 18.678], [0.525, 9.666, 18.68], [2.253, 6.892, 18.681], [-4.327, 12.438, 18.674], [-2.584, 9.66, 18.677], [0.676, 7.829, 19.976], [2.395, 5.054, 19.964], [-4.181, 10.595, 19.964], [-2.444, 7.825, 19.979], [-0.709, 5.048, 19.98], [1.01, 2.285, 19.972], [-5.568, 7.831, 19.969], [-3.833, 5.051, 19.985], [-2.096, 2.286, 19.983], [3.78, 7.834, 19.968], [-2.8, 13.368, 19.97], [-1.06, 10.596, 19.977], [-2.293, 5.998, 21.259], [-0.566, 3.226, 21.283], [-7.16, 8.761, 21.27], [-5.427, 6.0, 21.26], [0.477, 11.533, 21.267], [2.2, 8.767, 21.289], [-4.394, 14.322, 21.261], [-2.646, 11.538, 21.265], [-0.903, 8.762, 21.268], [0.822, 6.002, 21.271], [-5.767, 11.537, 21.261], [-4.035, 8.763, 21.263], [-0.757, 6.914, 22.594], [0.966, 4.161, 22.604], [-5.634, 9.698, 22.577], [-3.902, 6.922, 22.586], [-2.149, 4.146, 22.605], [-0.435, 1.37, 22.614], [-2.888, 15.24, 22.589], [-1.138, 12.481, 22.595], [0.606, 9.687, 22.605], [2.328, 6.938, 22.612], [-4.259, 12.494, 22.57], [-2.51, 9.703, 22.571]]}, "structure_relaxed_in_r2scan": {"lattice_angstrom": [[4.156, 8.311, 0.0], [-8.311, 8.311, 0.0], [2.175, 2.864, 37.194]], "species": ["Nb", "Nb", "Nb", "Nb", "Nb", "Nb", "Nb", "Nb", "Nb", "Nb", "Nb", "Nb", "C", "C", "C", "C", "C", "C", "C", "C", "C", "C", "C", "C", "Nb", "Nb", "Nb", "Nb", "Nb", "Nb", "Nb", "Nb", "Nb", "Nb", "Nb", "Nb", "As", "As", "As", "As", "As", "In", "In", "In", "Al", "Al", "Al", "Al", "Al", "Al", "As", "As", "As", "As", "As", "As", "In", "In", "In", "In", "In", "In", "As", "As", "As", "As", "As", "As", "Al", "Al", "Al", "Al", "Al", "Al", "As", "As", "As", "As", "As", "As", "In", "In", "In", "In", "In", "In", "As", "As", "As", "As", "As", "As", "Al", "Al", "Al", "Al", "Al", "Al", "As", "As", "As", "As", "As", "As", "In", "In", "In", "In", "In", "In", "As", "As", "As", "As", "As", "As", "Al", "Al", "Al", "In", "Al", "Al", "As", "As", "As", "As", "As", "Nb", "Nb", "Nb", "Nb", "Nb", "Nb", "Nb", "Nb", "Nb", "Nb", "Nb", "Nb", "C", "C", "C", "C", "C", "C", "C", "C", "C", "C", "C", "C", "Nb", "Nb", "Nb", "Nb", "Nb", "Nb", "Nb", "Nb", "Nb", "Nb", "Nb", "Nb", "C", "C", "C", "C", "C", "C", "C", "C", "C", "C", "C", "C", "Nb", "Nb", "Nb", "Nb", "Nb", "Nb", "Nb", "Nb", "Nb", "Nb", "Nb", "Nb", "C", "C", "C", "C", "C", "C", "C", "C", "C", "C", "C", "C", "Nb", "Nb", "Nb", "Nb", "Nb", "Nb", "Nb", "Nb", "Nb", "Nb", "Nb", "Nb", "C", "C", "C", "C", "C", "C", "C", "C", "C", "C", "C", "C"], "cartesian_positions_angstrom": [[2.999, 7.741, -13.298], [-3.209, 7.722, -13.324], [0.236, 2.2, -13.295], [-6.348, 7.768, -13.317], [-4.96, 10.516, -13.298], [-4.612, 4.948, -13.343], [-1.832, 10.486, -13.327], [-3.579, 13.262, -13.325], [1.266, 10.508, -13.281], [-1.51, 4.948, -13.254], [-0.111, 7.717, -13.268], [1.632, 4.942, -13.251], [-5.173, 14.193, -11.996], [-4.844, 8.675, -12.003], [0.021, 5.874, -11.951], [-3.103, 5.892, -12.003], [-2.063, 14.218, -12.081], [-7.932, 8.665, -11.989], [-1.719, 8.633, -11.997], [-3.453, 11.438, -12.006], [1.402, 8.633, -11.973], [-6.557, 11.467, -11.913], [-1.39, 3.152, -11.944], [-0.31, 11.387, -11.991], [-1.228, 1.315, -10.874], [-3.33, 9.611, -10.896], [-3.639, 15.123, -10.898], [-6.447, 9.665, -10.77], [-4.717, 6.819, -10.906], [1.563, 6.802, -10.743], [-1.904, 12.366, -10.949], [-1.63, 6.808, -10.738], [0.113, 4.072, -10.751], [-3.036, 4.072, -10.808], [-4.995, 12.373, -10.772], [-0.205, 9.515, -10.832], [0.183, 1.908, -8.647], [-0.012, 6.034, -8.741], [-4.682, 10.292, -8.698], [-4.928, 14.561, -8.633], [-3.423, 6.423, -8.619], [-1.706, 10.703, -8.6], [-6.251, 5.773, -8.634], [1.41, 10.439, -8.559], [0.316, 12.61, -7.38], [-4.189, 8.342, -7.234], [-4.341, 12.428, -7.42], [-0.164, -0.075, -7.203], [0.078, 4.039, -7.313], [-0.148, 8.248, -7.658], [-2.038, 12.492, -6.105], [-6.312, 8.233, -5.951], [-6.231, 12.447, -5.883], [1.872, 8.338, -5.962], [-1.936, 4.174, -5.857], [-2.069, 8.363, -5.97], [-2.078, 10.389, -4.298], [-6.233, 6.233, -4.298], [-6.233, 10.389, -4.298], [2.078, 6.233, -4.298], [2.078, 10.389, -4.298], [-2.078, 6.233, -4.298], [0.0, 10.389, -2.695], [-4.156, 6.233, -2.695], [-4.156, 10.389, -2.695], [-4.156, 14.545, -2.695], [0.0, 2.078, -2.695], [0.0, 6.233, -2.695], [0.0, 12.467, -1.348], [-4.156, 8.311, -1.348], [-4.156, 12.467, -1.348], [0.0, 0.0, -1.348], [0.0, 4.156, -1.348], [0.0, 8.311, -1.348], [-2.078, 12.467, 0.0], [-6.233, 8.311, 0.0], [-6.233, 12.467, 0.0], [2.078, 8.311, 0.0], [-2.078, 4.156, 0.0], [-2.078, 8.311, 0.0], [-2.078, 10.389, 1.603], [-6.233, 6.233, 1.603], [-6.233, 10.389, 1.603], [2.078, 6.233, 1.603], [2.078, 10.389, 1.603], [-2.078, 6.233, 1.603], [0.0, 10.389, 3.206], [-4.156, 6.233, 3.206], [-4.156, 10.389, 3.206], [-4.156, 14.545, 3.206], [0.0, 2.078, 3.206], [0.0, 6.233, 3.206], [0.0, 12.467, 4.554], [-4.156, 8.311, 4.554], [-4.156, 12.467, 4.554], [0.0, 0.0, 4.554], [0.0, 4.156, 4.554], [0.0, 8.311, 4.554], [-2.095, 12.479, 5.908], [-6.238, 8.33, 5.885], [-6.236, 12.53, 5.928], [2.092, 8.269, 5.896], [-2.055, 4.147, 5.881], [-2.076, 8.362, 5.857], [-1.94, 6.281, 7.411], [-6.28, 10.417, 7.487], [-2.323, 14.583, 7.512], [-2.005, 2.05, 7.476], [-2.017, 10.395, 7.523], [2.165, 6.268, 7.65], [-4.158, 6.035, 8.724], [-4.16, 10.274, 9.07], [0.081, 10.144, 9.089], [0.017, 2.098, 9.152], [-0.006, 6.475, 9.182], [-4.175, 14.413, 9.361], [-4.166, 8.042, 10.032], [0.117, 12.332, 10.072], [0.011, 4.282, 10.233], [3.596, 8.327, 10.893], [0.291, 8.395, 10.97], [-4.236, 11.404, 11.252], [2.094, 4.708, 11.517], [-1.766, 12.502, 11.561], [-2.106, 4.15, 11.56], [-2.33, 7.786, 11.576], [-5.979, 7.804, 11.612], [-4.151, 8.666, 13.528], [0.307, 11.514, 13.486], [2.046, 8.682, 13.492], [-4.552, 14.185, 13.57], [0.728, 5.861, 13.554], [-2.411, 5.947, 13.562], [-5.635, 5.937, 13.584], [-0.716, 3.168, 13.542], [-1.04, 8.685, 13.588], [-7.284, 8.692, 13.601], [-5.87, 11.464, 13.634], [-2.778, 11.464, 13.652], [2.193, 6.847, 14.677], [-4.047, 6.852, 14.698], [0.492, 9.656, 14.683], [-0.913, 6.855, 14.702], [-3.028, 15.179, 14.729], [-0.613, 1.324, 14.701], [0.796, 4.092, 14.745], [-2.303, 4.057, 14.726], [-5.772, 9.599, 14.743], [-2.631, 9.61, 14.738], [-4.396, 12.402, 14.782], [-1.254, 12.386, 14.778], [-3.911, 5.033, 16.018], [1.975, 10.546, 16.015], [3.693, 7.783, 16.023], [-5.65, 7.789, 16.044], [-0.788, 5.036, 16.022], [0.596, 7.777, 16.007], [-1.125, 10.541, 16.041], [-2.888, 13.348, 16.057], [-2.523, 7.788, 16.046], [0.921, 2.252, 16.037], [2.32, 5.018, 16.07], [-4.249, 10.536, 16.056], [2.107, 8.72, 17.347], [-4.48, 14.266, 17.363], [-2.732, 11.482, 17.365], [-1.005, 8.709, 17.351], [0.719, 5.948, 17.356], [-5.862, 11.483, 17.362], [-4.122, 8.705, 17.357], [-2.391, 5.943, 17.349], [-0.665, 3.178, 17.352], [-7.249, 8.714, 17.35], [-5.506, 5.944, 17.36], [0.384, 11.492, 17.347], [-0.882, 6.878, 18.694], [0.84, 4.104, 18.716], [-5.748, 9.655, 18.702], [-3.998, 6.868, 18.701], [-2.267, 4.101, 18.697], [-0.536, 1.33, 18.701], [-2.972, 15.183, 18.71], [-1.223, 12.413, 18.695], [0.505, 9.643, 18.697], [2.234, 6.88, 18.696], [-4.35, 12.413, 18.712], [-2.612, 9.642, 18.712], [0.643, 7.802, 19.966], [2.365, 5.039, 19.969], [-4.213, 10.579, 19.958], [-2.478, 7.802, 19.965], [-0.749, 5.033, 19.97], [0.98, 2.266, 19.966], [-5.604, 7.808, 19.964], [-3.865, 5.034, 19.965], [-2.135, 2.263, 19.972], [3.744, 7.805, 19.971], [-2.825, 13.346, 19.964], [-1.094, 10.574, 19.967], [-2.343, 5.97, 21.216], [-0.608, 3.187, 21.24], [-7.206, 8.737, 21.229], [-5.464, 5.973, 21.226], [0.423, 11.507, 21.225], [2.155, 8.736, 21.246], [-4.432, 14.288, 21.238], [-2.689, 11.514, 21.227], [-0.956, 8.732, 21.221], [0.769, 5.967, 21.24], [-5.808, 11.496, 21.228], [-4.076, 8.74, 21.219], [-0.827, 6.889, 22.582], [0.901, 4.128, 22.587], [-5.692, 9.67, 22.572], [-3.95, 6.887, 22.56], [-2.217, 4.11, 22.586], [-0.497, 1.348, 22.603], [-2.926, 15.209, 22.579], [-1.196, 12.438, 22.577], [0.552, 9.659, 22.59], [2.274, 6.9, 22.603], [-4.314, 12.455, 22.58], [-2.57, 9.666, 22.566]]}}, {"contact_face": "(100)", "contact_strains_percent": [-2.3, -2.3], "area_angstrom2": 86.3, "formula": "C49Al20As45In20Nb54", "electron_barrier_eV": 0.69, "hole_barrier_eV": 0.67, "interface_energy_J_per_m2": 1.21, "rough_electron_barriers_at_the_semiconductors_upper_and_lower_faces_from_the_field_in_its_middle_eV": [0.58, 0.8], "k_mesh": [4, 4, 1], "largest_force_eV_per_angstrom": 0.052, "relaxation_settled": true, "thickest_mixed_layer_angstrom": 0.0, "contact_atoms": 103, "contact_atoms_over_3.6_angstrom_from_the_semiconductors": 72, "structure_from_the_learned_potential": {"lattice_angstrom": [[4.156, 8.311, 0.0], [-8.311, 4.156, 0.0], [0.245, -5.222, 38.982]], "species": ["C", "C", "C", "C", "C", "Nb", "C", "Nb", "Nb", "C", "C", "Nb", "C", "Nb", "Nb", "Nb", "Nb", "Nb", "Nb", "Nb", "Nb", "Nb", "Nb", "Nb", "Nb", "Nb", "C", "C", "Nb", "C", "C", "C", "C", "As", "As", "As", "As", "As", "In", "In", "In", "In", "In", "As", "As", "As", "As", "As", "Al", "Al", "Al", "Al", "Al", "As", "As", "As", "As", "As", "In", "In", "In", "In", "In", "As", "As", "As", "As", "As", "Al", "Al", "Al", "Al", "Al", "As", "As", "As", "As", "As", "In", "In", "In", "In", "In", "As", "As", "As", "As", "As", "Al", "Al", "Al", "Al", "Al", "As", "As", "As", "As", "As", "In", "In", "In", "In", "In", "As", "As", "As", "As", "As", "Al", "Al", "Al", "Al", "Al", "As", "As", "As", "As", "As", "C", "C", "Nb", "Nb", "C", "C", "C", "C", "Nb", "Nb", "Nb", "Nb", "Nb", "C", "Nb", "Nb", "Nb", "Nb", "Nb", "Nb", "C", "C", "C", "Nb", "Nb", "Nb", "Nb", "C", "C", "Nb", "C", "C", "C", "C", "C", "C", "C", "C", "C", "C", "C", "C", "C", "Nb", "Nb", "Nb", "Nb", "Nb", "Nb", "Nb", "Nb", "Nb", "C", "C", "C", "C", "C", "C", "C", "C", "C", "Nb", "Nb", "Nb", "Nb", "Nb", "Nb", "Nb", "Nb", "Nb"], "cartesian_positions_angstrom": [[-2.32, 8.661, -15.989], [-3.719, 5.908, -15.943], [-7.873, 4.506, -15.92], [-0.941, 4.502, -15.931], [-6.483, 7.282, -15.893], [-3.034, 3.826, -16.057], [-2.326, 1.751, -15.916], [1.138, 5.23, -16.034], [2.506, 7.967, -16.034], [-5.106, 3.125, -15.893], [-5.109, 10.056, -15.865], [-4.424, 7.99, -15.975], [0.444, 7.285, -15.869], [-3.033, 10.762, -15.976], [-1.608, 6.582, -15.988], [-0.23, 9.357, -15.96], [-0.246, 2.428, -15.931], [-5.801, 5.182, -15.938], [-3.692, 5.956, -13.841], [-2.332, 8.654, -13.822], [-0.943, 4.493, -13.805], [-6.469, 7.21, -13.733], [-2.317, 1.811, -13.78], [-7.917, 4.53, -13.73], [-5.04, 10.01, -13.737], [-5.143, 3.1, -13.724], [-1.64, 6.552, -13.705], [-0.232, 9.422, -13.667], [0.358, 7.372, -13.651], [-4.385, 7.964, -13.652], [-0.24, 2.434, -13.629], [-3.036, 10.697, -13.656], [-5.78, 5.205, -13.49], [1.125, 5.111, -12.269], [2.456, 8.134, -12.078], [-2.882, 3.947, -12.076], [-6.439, 4.411, -11.614], [-1.314, 8.043, -11.471], [-1.919, 10.326, -10.276], [-2.102, 1.972, -10.261], [-6.247, 6.801, -10.394], [-2.213, 5.991, -10.16], [2.025, 6.32, -10.039], [-4.064, 10.365, -8.679], [0.033, 2.136, -8.715], [-4.282, 6.257, -8.614], [-4.114, 2.09, -8.553], [-0.088, 6.192, -8.521], [-4.177, 4.185, -7.243], [-4.126, 8.307, -7.259], [0.029, 0.029, -7.338], [-0.001, 4.119, -7.216], [-0.007, 8.31, -7.222], [-6.254, 4.155, -5.915], [-6.212, 8.304, -5.908], [2.114, 8.308, -5.939], [-2.093, 4.163, -5.9], [-2.077, 8.318, -5.888], [-2.078, 10.389, -4.298], [-6.233, 6.233, -4.298], [2.078, 6.233, -4.298], [-2.078, 2.078, -4.298], [-2.078, 6.233, -4.298], [-4.156, 2.078, -2.695], [-4.156, 6.233, -2.695], [-4.156, 10.389, -2.695], [0.0, 2.078, -2.695], [0.0, 6.233, -2.695], [-4.156, 4.156, -1.348], [-4.156, 8.311, -1.348], [0.0, 0.0, -1.348], [0.0, 4.156, -1.348], [0.0, 8.311, -1.348], [-6.233, 4.156, 0.0], [-6.233, 8.311, 0.0], [2.078, 8.311, 0.0], [-2.078, 4.156, 0.0], [-2.078, 8.311, 0.0], [-2.078, 10.389, 1.603], [-6.233, 6.233, 1.603], [2.078, 6.233, 1.603], [-2.078, 2.078, 1.603], [-2.078, 6.233, 1.603], [-4.156, 2.078, 3.206], [-4.156, 6.233, 3.206], [-4.156, 10.389, 3.206], [0.0, 2.078, 3.206], [0.0, 6.233, 3.206], [-4.156, 4.156, 4.554], [-4.156, 8.311, 4.554], [0.0, 0.0, 4.554], [0.0, 4.156, 4.554], [0.0, 8.311, 4.554], [-6.235, 4.208, 5.914], [-6.249, 8.253, 5.91], [2.077, 8.304, 5.896], [-2.063, 4.202, 5.91], [-2.078, 8.247, 5.913], [-2.08, 10.382, 7.406], [1.874, 6.196, 7.447], [-1.878, 2.102, 7.446], [-2.144, 6.221, 7.613], [-6.177, 6.234, 7.615], [-4.038, 2.136, 8.851], [-4.275, 10.306, 8.851], [-0.089, 6.201, 9.258], [0.083, 2.085, 9.265], [-4.158, 6.224, 9.375], [0.044, 8.483, 10.28], [-4.208, 12.266, 10.283], [-4.08, 3.963, 10.477], [-4.24, 8.481, 10.481], [-0.003, 4.145, 10.718], [-2.052, 9.108, 11.5], [-6.265, 3.327, 11.501], [2.072, 8.293, 11.625], [-2.149, 3.622, 12.226], [2.134, 4.667, 12.229], [0.67, 2.044, 13.841], [-0.69, 6.239, 13.843], [-1.402, 1.335, 13.888], [1.386, 6.948, 13.895], [-3.493, 7.556, 13.948], [-4.842, 4.883, 13.952], [3.508, 7.592, 13.937], [0.628, 9.002, 13.937], [-0.008, 4.143, 13.971], [-1.402, 8.274, 14.069], [-6.928, 4.166, 14.072], [-2.782, 5.576, 14.086], [-5.551, 6.864, 14.09], [-2.088, 10.374, 14.151], [-4.248, 2.746, 14.116], [-4.085, 9.693, 14.12], [-0.662, 6.201, 16.194], [0.642, 2.081, 16.195], [0.709, 8.969, 16.223], [3.427, 7.621, 16.225], [-0.01, 4.14, 16.112], [-1.41, 1.369, 16.13], [1.388, 6.91, 16.145], [-4.852, 4.833, 16.283], [-3.481, 7.604, 16.283], [-2.081, 3.436, 16.313], [2.06, 4.85, 16.322], [-5.566, 6.909, 16.21], [-2.768, 5.526, 16.202], [-2.088, 10.377, 16.354], [-4.167, 2.749, 16.216], [-4.165, 9.685, 16.218], [-1.397, 8.286, 16.252], [-6.935, 4.15, 16.259], [-3.474, 7.604, 18.547], [-0.699, 6.216, 18.52], [2.069, 4.832, 18.513], [-4.854, 4.832, 18.553], [-2.086, 3.446, 18.495], [0.68, 2.064, 18.518], [-2.087, 10.371, 18.597], [0.683, 8.99, 18.521], [3.454, 7.601, 18.525], [-4.17, 2.755, 18.449], [-1.389, 1.36, 18.416], [-6.941, 4.15, 18.476], [-1.391, 8.29, 18.46], [1.373, 6.923, 18.439], [-4.162, 9.686, 18.444], [-2.774, 5.538, 18.419], [-0.008, 4.142, 18.391], [-5.554, 6.903, 18.432], [-2.779, 5.524, 20.725], [-0.008, 4.143, 20.711], [-5.551, 6.905, 20.749], [-4.165, 2.752, 20.735], [-1.391, 1.363, 20.705], [-6.934, 4.143, 20.772], [-1.39, 8.288, 20.776], [1.373, 6.91, 20.73], [-4.165, 9.678, 20.738], [0.685, 9.001, 20.828], [3.457, 7.6, 20.838], [-2.084, 10.362, 20.856], [-0.714, 6.208, 20.84], [2.067, 4.832, 20.826], [-3.466, 7.606, 20.836], [-2.08, 3.45, 20.792], [0.67, 2.081, 20.838], [-4.84, 4.827, 20.848]]}, "structure_relaxed_in_r2scan": {"lattice_angstrom": [[4.156, 8.311, 0.0], [-8.311, 4.156, 0.0], [0.139, -5.411, 38.993]], "species": ["C", "C", "C", "C", "C", "Nb", "C", "Nb", "Nb", "C", "C", "Nb", "C", "Nb", "Nb", "Nb", "Nb", "Nb", "Nb", "Nb", "Nb", "Nb", "Nb", "Nb", "Nb", "Nb", "C", "C", "Nb", "C", "C", "C", "C", "As", "As", "As", "As", "As", "In", "In", "In", "In", "In", "As", "As", "As", "As", "As", "Al", "Al", "Al", "Al", "Al", "As", "As", "As", "As", "As", "In", "In", "In", "In", "In", "As", "As", "As", "As", "As", "Al", "Al", "Al", "Al", "Al", "As", "As", "As", "As", "As", "In", "In", "In", "In", "In", "As", "As", "As", "As", "As", "Al", "Al", "Al", "Al", "Al", "As", "As", "As", "As", "As", "In", "In", "In", "In", "In", "As", "As", "As", "As", "As", "Al", "Al", "Al", "Al", "Al", "As", "As", "As", "As", "As", "C", "C", "Nb", "Nb", "C", "C", "C", "C", "Nb", "Nb", "Nb", "Nb", "Nb", "C", "Nb", "Nb", "Nb", "Nb", "Nb", "Nb", "C", "C", "C", "Nb", "Nb", "Nb", "Nb", "C", "C", "Nb", "C", "C", "C", "C", "C", "C", "C", "C", "C", "C", "C", "C", "C", "Nb", "Nb", "Nb", "Nb", "Nb", "Nb", "Nb", "Nb", "Nb", "C", "C", "C", "C", "C", "C", "C", "C", "C", "Nb", "Nb", "Nb", "Nb", "Nb", "Nb", "Nb", "Nb", "Nb"], "cartesian_positions_angstrom": [[-2.208, 8.872, -16.027], [-3.603, 6.11, -15.974], [-7.76, 4.719, -15.955], [-0.828, 4.716, -15.958], [-6.386, 7.49, -15.963], [-2.939, 4.02, -16.105], [-2.211, 1.95, -15.94], [1.269, 5.437, -16.074], [2.631, 8.161, -16.04], [-4.997, 3.333, -15.976], [-4.974, 10.263, -15.925], [-4.314, 8.193, -16.046], [0.55, 7.494, -15.942], [-2.907, 10.961, -16.025], [-1.497, 6.775, -16.015], [-0.107, 9.575, -15.996], [-0.154, 2.648, -15.981], [-5.686, 5.405, -16.007], [-3.617, 6.172, -13.859], [-2.205, 8.858, -13.853], [-0.823, 4.718, -13.849], [-6.38, 7.43, -13.797], [-2.212, 1.987, -13.793], [-7.748, 4.726, -13.747], [-4.886, 10.191, -13.797], [-5.029, 3.339, -13.741], [-1.524, 6.772, -13.809], [-0.136, 9.605, -13.752], [0.454, 7.55, -13.738], [-4.272, 8.172, -13.714], [-0.132, 2.618, -13.713], [-2.909, 10.894, -13.732], [-5.692, 5.449, -13.794], [1.27, 5.346, -12.332], [2.591, 8.273, -12.125], [-2.839, 4.115, -12.133], [-6.34, 4.025, -11.498], [-1.268, 8.164, -11.438], [-2.062, 10.22, -10.041], [-2.099, 2.107, -10.33], [-6.195, 6.522, -10.628], [-2.218, 6.156, -10.148], [2.019, 6.457, -10.063], [-4.188, 10.339, -8.53], [0.075, 2.148, -8.789], [-4.323, 6.249, -8.627], [-4.08, 2.083, -8.548], [-0.088, 6.197, -8.522], [-4.161, 4.188, -7.253], [-4.189, 8.259, -7.209], [0.019, 0.068, -7.337], [-0.004, 4.1, -7.252], [0.002, 8.306, -7.213], [-6.249, 4.161, -5.918], [-6.259, 8.295, -5.876], [2.114, 8.314, -5.917], [-2.083, 4.163, -5.898], [-2.089, 8.318, -5.89], [-2.078, 10.389, -4.298], [-6.233, 6.233, -4.298], [2.078, 6.233, -4.298], [-2.078, 2.078, -4.298], [-2.078, 6.233, -4.298], [-4.156, 2.078, -2.695], [-4.156, 6.233, -2.695], [-4.156, 10.389, -2.695], [0.0, 2.078, -2.695], [0.0, 6.233, -2.695], [-4.156, 4.156, -1.348], [-4.156, 8.311, -1.348], [0.0, 0.0, -1.348], [0.0, 4.156, -1.348], [0.0, 8.311, -1.348], [-6.233, 4.156, 0.0], [-6.233, 8.311, 0.0], [2.078, 8.311, 0.0], [-2.078, 4.156, 0.0], [-2.078, 8.311, 0.0], [-2.078, 10.389, 1.603], [-6.233, 6.233, 1.603], [2.078, 6.233, 1.603], [-2.078, 2.078, 1.603], [-2.078, 6.233, 1.603], [-4.156, 2.078, 3.206], [-4.156, 6.233, 3.206], [-4.156, 10.389, 3.206], [0.0, 2.078, 3.206], [0.0, 6.233, 3.206], [-4.156, 4.156, 4.554], [-4.156, 8.311, 4.554], [0.0, 0.0, 4.554], [0.0, 4.156, 4.554], [0.0, 8.311, 4.554], [-6.234, 4.209, 5.907], [-6.247, 8.256, 5.906], [2.078, 8.311, 5.892], [-2.064, 4.21, 5.906], [-2.078, 8.257, 5.906], [-2.079, 10.388, 7.408], [1.882, 6.202, 7.446], [-1.884, 2.109, 7.446], [-2.136, 6.233, 7.609], [-6.177, 6.233, 7.61], [-4.043, 2.152, 8.85], [-4.27, 10.314, 8.85], [-0.081, 6.208, 9.24], [0.079, 2.1, 9.241], [-4.156, 6.234, 9.35], [0.056, 8.483, 10.27], [-4.214, 12.293, 10.272], [-4.047, 3.983, 10.479], [-4.267, 8.484, 10.48], [-0.003, 4.154, 10.716], [-2.06, 9.128, 11.437], [-6.252, 3.341, 11.44], [2.077, 8.308, 11.604], [-2.12, 3.69, 12.163], [2.116, 4.621, 12.165], [0.674, 2.072, 13.833], [-0.676, 6.234, 13.837], [-1.376, 1.328, 13.899], [1.372, 6.97, 13.893], [-3.476, 7.592, 13.924], [-4.843, 4.869, 13.937], [3.504, 7.599, 13.934], [0.645, 9.017, 13.929], [-0.003, 4.155, 14.008], [-1.401, 8.274, 14.017], [-6.915, 4.183, 14.028], [-2.786, 5.597, 14.039], [-5.534, 6.867, 14.043], [-2.081, 10.385, 14.108], [-4.262, 2.736, 14.062], [-4.057, 9.722, 14.067], [-0.675, 6.202, 16.191], [0.666, 2.1, 16.186], [0.704, 8.994, 16.184], [3.444, 7.619, 16.183], [-0.004, 4.151, 16.118], [-1.387, 1.38, 16.14], [1.382, 6.928, 16.154], [-4.836, 4.847, 16.233], [-3.481, 7.617, 16.232], [-2.082, 3.443, 16.265], [2.074, 4.865, 16.256], [-5.55, 6.919, 16.172], [-2.77, 5.542, 16.16], [-2.082, 10.391, 16.276], [-4.16, 2.759, 16.174], [-4.158, 9.702, 16.181], [-1.383, 8.294, 16.206], [-6.937, 4.17, 16.221], [-3.458, 7.609, 18.486], [-0.699, 6.238, 18.464], [2.071, 4.843, 18.453], [-4.858, 4.855, 18.5], [-2.07, 3.46, 18.442], [0.684, 2.069, 18.47], [-2.086, 10.386, 18.521], [0.686, 8.998, 18.476], [3.467, 7.622, 18.478], [-4.151, 2.775, 18.413], [-1.394, 1.383, 18.409], [-6.917, 4.142, 18.455], [-1.383, 8.329, 18.445], [1.387, 6.924, 18.438], [-4.177, 9.689, 18.415], [-2.775, 5.532, 18.411], [0.004, 4.157, 18.382], [-5.556, 6.928, 18.399], [-2.767, 5.542, 20.707], [-0.008, 4.155, 20.698], [-5.542, 6.929, 20.748], [-4.148, 2.768, 20.702], [-1.384, 1.385, 20.703], [-6.944, 4.158, 20.752], [-1.395, 8.304, 20.713], [1.389, 6.929, 20.712], [-4.153, 9.691, 20.713], [0.688, 8.999, 20.775], [3.451, 7.605, 20.778], [-2.07, 10.389, 20.78], [-0.675, 6.229, 20.744], [2.074, 4.846, 20.783], [-3.467, 7.616, 20.772], [-2.085, 3.464, 20.738], [0.689, 2.093, 20.8], [-4.858, 4.845, 20.805]]}}, {"contact_face": "(100)", "contact_strains_percent": [3.7, 3.7], "area_angstrom2": 86.3, "formula": "C42Al19As41In20Nb49", "electron_barrier_eV": 0.66, "hole_barrier_eV": 0.7, "interface_energy_J_per_m2": 1.28, "rough_electron_barriers_at_the_semiconductors_upper_and_lower_faces_from_the_field_in_its_middle_eV": [0.6, 0.72], "depth_of_the_deepest_atom_whose_bonding_differs_from_the_bulks_angstrom": 4.3, "k_mesh": [4, 4, 1], "largest_force_eV_per_angstrom": 0.125, "relaxation_settled": true, "thickest_mixed_layer_angstrom": 0.7, "contact_atoms": 91, "contact_atoms_over_3.6_angstrom_from_the_semiconductors": 58, "structure_from_the_learned_potential": {"lattice_angstrom": [[4.156, 8.311, 0.0], [-8.311, 4.156, 0.0], [-1.997, 5.121, 36.939]], "species": ["C", "C", "C", "C", "C", "C", "C", "C", "Nb", "Nb", "Nb", "Nb", "Nb", "Nb", "Nb", "Nb", "Nb", "Nb", "Nb", "Nb", "Nb", "Nb", "Nb", "Nb", "C", "C", "C", "As", "As", "As", "As", "As", "As", "In", "In", "In", "In", "In", "As", "As", "As", "As", "As", "Al", "Al", "Al", "Al", "Al", "As", "As", "As", "As", "As", "In", "In", "In", "In", "In", "As", "As", "As", "As", "As", "Al", "Al", "Al", "Al", "Al", "As", "As", "As", "As", "As", "In", "In", "In", "In", "In", "As", "As", "As", "As", "As", "Al", "Al", "Al", "Al", "Al", "As", "As", "As", "As", "As", "In", "In", "In", "In", "In", "As", "As", "As", "As", "Al", "Al", "Al", "Nb", "Al", "As", "C", "C", "C", "C", "C", "C", "C", "Nb", "Nb", "Nb", "Nb", "Nb", "Nb", "Nb", "Nb", "Nb", "Nb", "Nb", "Nb", "Nb", "Nb", "C", "Nb", "C", "C", "C", "Nb", "C", "C", "C", "C", "Nb", "Nb", "Nb", "Nb", "Nb", "Nb", "Nb", "Nb", "C", "C", "C", "C", "C", "C", "C", "C", "Nb", "Nb", "Nb", "Nb", "Nb", "Nb", "Nb", "Nb", "C", "C", "C", "C", "C", "C", "C", "C"], "cartesian_positions_angstrom": [[0.241, 7.844, -15.708], [-3.938, 9.875, -15.69], [-6.007, 5.737, -15.68], [-0.82, 0.546, -15.685], [-1.845, 3.662, -15.693], [-2.902, 6.781, -15.681], [1.275, 4.694, -15.701], [-4.955, 2.606, -15.674], [2.281, 6.791, -15.832], [-7.051, 3.687, -15.785], [0.232, 2.614, -15.798], [-0.79, 5.768, -15.798], [-1.816, 8.816, -15.759], [-3.935, 4.708, -15.756], [-2.867, 1.572, -15.768], [-4.999, 7.787, -15.724], [-3.836, 9.972, -13.632], [-1.745, 3.853, -13.637], [-0.696, 0.416, -13.614], [1.154, 4.819, -13.629], [-5.171, 2.556, -13.608], [-6.099, 5.555, -13.59], [0.157, 7.745, -13.59], [-2.714, 6.805, -13.594], [-7.069, 3.615, -13.484], [-0.781, 5.77, -13.495], [-1.887, 8.851, -13.415], [-4.993, 7.803, -12.668], [-3.935, 4.664, -12.691], [-2.854, 1.624, -12.604], [0.223, 2.623, -12.627], [2.299, 6.78, -12.348], [-1.464, 8.26, -11.53], [-1.972, 10.824, -10.314], [-2.206, 5.736, -10.313], [-6.25, 5.612, -10.362], [-2.1, 2.786, -10.119], [2.091, 6.33, -9.811], [0.025, 2.06, -8.701], [-4.231, 6.212, -8.68], [-0.144, 6.236, -8.591], [-4.155, 2.13, -8.573], [-3.989, 10.38, -8.574], [-4.164, 4.194, -7.23], [-4.142, 8.258, -7.28], [-0.012, 0.033, -7.252], [0.035, 4.115, -7.266], [-0.013, 8.351, -7.253], [-6.248, 4.168, -5.895], [-6.209, 8.312, -5.917], [2.066, 8.308, -5.915], [-2.057, 4.154, -5.914], [-2.084, 8.304, -5.909], [-2.078, 10.389, -4.298], [-6.233, 6.233, -4.298], [2.078, 6.233, -4.298], [-2.078, 2.078, -4.298], [-2.078, 6.233, -4.298], [-4.156, 2.078, -2.695], [-4.156, 6.233, -2.695], [-4.156, 10.389, -2.695], [0.0, 2.078, -2.695], [0.0, 6.233, -2.695], [-4.156, 4.156, -1.348], [-4.156, 8.311, -1.348], [0.0, 0.0, -1.348], [0.0, 4.156, -1.348], [0.0, 8.311, -1.348], [-6.233, 4.156, 0.0], [-6.233, 8.311, 0.0], [2.078, 8.311, 0.0], [-2.078, 4.156, 0.0], [-2.078, 8.311, 0.0], [-2.078, 10.389, 1.603], [-6.233, 6.233, 1.603], [2.078, 6.233, 1.603], [-2.078, 2.078, 1.603], [-2.078, 6.233, 1.603], [-4.156, 2.078, 3.206], [-4.156, 6.233, 3.206], [-4.156, 10.389, 3.206], [0.0, 2.078, 3.206], [0.0, 6.233, 3.206], [-4.156, 4.156, 4.554], [-4.156, 8.311, 4.554], [0.0, 0.0, 4.554], [0.0, 4.156, 4.554], [0.0, 8.311, 4.554], [-6.214, 4.141, 5.915], [-6.23, 8.248, 5.885], [2.076, 8.374, 5.883], [-2.108, 4.149, 5.907], [-2.062, 8.315, 5.969], [2.184, 6.232, 7.364], [-1.528, 10.419, 7.548], [-2.578, 2.1, 7.501], [-6.151, 6.196, 7.55], [-2.231, 6.208, 7.568], [-3.913, 10.513, 8.914], [0.064, 5.758, 8.914], [-4.243, 6.253, 9.386], [0.05, 1.956, 9.358], [-4.365, 8.58, 10.282], [3.434, 8.095, 10.344], [1.232, 3.939, 10.354], [-2.439, 2.029, 10.431], [0.341, 7.56, 10.441], [-0.749, 9.816, 11.186], [-3.867, 8.733, 12.255], [0.312, 6.71, 12.313], [-1.799, 2.612, 12.312], [-5.932, 4.646, 12.32], [3.521, 7.672, 12.33], [-2.819, 5.681, 12.358], [1.276, 3.604, 12.345], [0.391, 1.576, 12.446], [-2.858, 10.965, 12.458], [-3.844, 3.795, 12.48], [-4.904, 6.61, 12.511], [-1.897, 7.608, 12.494], [2.362, 5.577, 12.527], [1.606, 8.62, 12.525], [-0.782, 4.709, 12.553], [-1.815, 2.499, 14.552], [-3.823, 8.8, 14.571], [1.352, 3.556, 14.597], [0.307, 6.792, 14.618], [-5.948, 4.597, 14.628], [3.464, 7.753, 14.651], [-2.775, 10.838, 14.522], [-2.841, 5.68, 14.671], [-1.772, 7.761, 14.559], [-3.853, 3.584, 14.561], [0.306, 1.519, 14.562], [-0.696, 9.815, 14.711], [-4.902, 6.708, 14.592], [-0.735, 4.637, 14.573], [2.378, 5.645, 14.595], [1.358, 8.784, 14.644], [1.392, 8.769, 16.822], [2.384, 5.636, 16.795], [-2.852, 10.868, 16.753], [-1.8, 7.711, 16.783], [-0.724, 4.621, 16.774], [0.311, 1.539, 16.774], [-4.894, 6.718, 16.799], [-3.812, 3.619, 16.78], [1.346, 3.585, 16.826], [-5.922, 4.624, 16.819], [-2.81, 5.664, 16.85], [-1.769, 2.546, 16.803], [3.427, 7.738, 16.84], [-3.85, 8.775, 16.8], [-0.724, 9.819, 16.778], [0.31, 6.702, 16.823], [0.319, 6.699, 19.054], [1.322, 3.597, 19.066], [-3.845, 8.817, 19.05], [-2.777, 5.659, 19.053], [-1.753, 2.544, 19.056], [3.433, 7.745, 19.061], [-5.961, 4.618, 19.032], [-0.731, 9.818, 19.029], [0.306, 1.513, 19.006], [-2.8, 10.854, 18.955], [-3.848, 3.584, 19.011], [1.349, 8.781, 19.064], [2.386, 5.658, 19.042], [-4.884, 6.705, 19.056], [-1.77, 7.744, 19.021], [-0.728, 4.618, 18.975]]}, "structure_relaxed_in_r2scan": {"lattice_angstrom": [[4.156, 8.311, 0.0], [-8.311, 4.156, 0.0], [-2.163, 5.043, 36.874]], "species": ["C", "C", "C", "C", "C", "C", "C", "C", "Nb", "Nb", "Nb", "Nb", "Nb", "Nb", "Nb", "Nb", "Nb", "Nb", "Nb", "Nb", "Nb", "Nb", "Nb", "Nb", "C", "C", "C", "As", "As", "As", "As", "As", "As", "In", "In", "In", "In", "In", "As", "As", "As", "As", "As", "Al", "Al", "Al", "Al", "Al", "As", "As", "As", "As", "As", "In", "In", "In", "In", "In", "As", "As", "As", "As", "As", "Al", "Al", "Al", "Al", "Al", "As", "As", "As", "As", "As", "In", "In", "In", "In", "In", "As", "As", "As", "As", "As", "Al", "Al", "Al", "Al", "Al", "As", "As", "As", "As", "As", "In", "In", "In", "In", "In", "As", "As", "As", "As", "Al", "Al", "Al", "Nb", "Al", "As", "C", "C", "C", "C", "C", "C", "C", "Nb", "Nb", "Nb", "Nb", "Nb", "Nb", "Nb", "Nb", "Nb", "Nb", "Nb", "Nb", "Nb", "Nb", "C", "Nb", "C", "C", "C", "Nb", "C", "C", "C", "C", "Nb", "Nb", "Nb", "Nb", "Nb", "Nb", "Nb", "Nb", "C", "C", "C", "C", "C", "C", "C", "C", "Nb", "Nb", "Nb", "Nb", "Nb", "Nb", "Nb", "Nb", "C", "C", "C", "C", "C", "C", "C", "C"], "cartesian_positions_angstrom": [[0.307, 7.974, -15.727], [-3.851, 10.011, -15.69], [-5.914, 5.874, -15.692], [-0.74, 0.674, -15.68], [-1.764, 3.798, -15.692], [-2.809, 6.926, -15.703], [1.358, 4.83, -15.707], [-4.879, 2.752, -15.696], [2.373, 6.927, -15.781], [-6.96, 3.8, -15.753], [0.312, 2.741, -15.784], [-0.697, 5.867, -15.753], [-1.736, 8.959, -15.759], [-3.862, 4.856, -15.744], [-2.776, 1.708, -15.803], [-4.963, 7.95, -15.788], [-3.737, 10.084, -13.628], [-1.664, 3.983, -13.646], [-0.607, 0.575, -13.604], [1.228, 4.935, -13.632], [-5.053, 2.709, -13.623], [-6.048, 5.715, -13.598], [0.239, 7.898, -13.598], [-2.625, 6.943, -13.61], [-6.967, 3.731, -13.477], [-0.71, 5.927, -13.482], [-1.771, 8.981, -13.455], [-4.916, 7.94, -12.599], [-3.869, 4.84, -12.69], [-2.78, 1.754, -12.53], [0.302, 2.768, -12.5], [2.4, 6.9, -12.385], [-1.451, 8.39, -11.515], [-2.017, 10.887, -10.273], [-2.194, 5.702, -10.268], [-6.243, 5.535, -10.355], [-2.123, 2.783, -10.076], [2.144, 6.387, -9.849], [0.026, 2.052, -8.691], [-4.24, 6.225, -8.668], [-0.103, 6.239, -8.619], [-4.179, 2.111, -8.553], [-3.99, 10.374, -8.52], [-4.164, 4.186, -7.235], [-4.154, 8.253, -7.26], [-0.024, 0.035, -7.234], [0.041, 4.113, -7.276], [-0.016, 8.339, -7.253], [-6.248, 4.17, -5.887], [-6.22, 8.312, -5.903], [2.059, 8.308, -5.897], [-2.055, 4.159, -5.913], [-2.086, 8.301, -5.899], [-2.078, 10.389, -4.298], [-6.233, 6.233, -4.298], [2.078, 6.233, -4.298], [-2.078, 2.078, -4.298], [-2.078, 6.233, -4.298], [-4.156, 2.078, -2.695], [-4.156, 6.233, -2.695], [-4.156, 10.389, -2.695], [0.0, 2.078, -2.695], [0.0, 6.233, -2.695], [-4.156, 4.156, -1.348], [-4.156, 8.311, -1.348], [0.0, 0.0, -1.348], [0.0, 4.156, -1.348], [0.0, 8.311, -1.348], [-6.233, 4.156, 0.0], [-6.233, 8.311, 0.0], [2.078, 8.311, 0.0], [-2.078, 4.156, 0.0], [-2.078, 8.311, 0.0], [-2.078, 10.389, 1.603], [-6.233, 6.233, 1.603], [2.078, 6.233, 1.603], [-2.078, 2.078, 1.603], [-2.078, 6.233, 1.603], [-4.156, 2.078, 3.206], [-4.156, 6.233, 3.206], [-4.156, 10.389, 3.206], [0.0, 2.078, 3.206], [0.0, 6.233, 3.206], [-4.156, 4.156, 4.554], [-4.156, 8.311, 4.554], [0.0, 0.0, 4.554], [0.0, 4.156, 4.554], [0.0, 8.311, 4.554], [-6.211, 4.151, 5.906], [-6.234, 8.235, 5.881], [2.077, 8.37, 5.88], [-2.108, 4.176, 5.903], [-2.063, 8.32, 5.968], [2.145, 6.224, 7.354], [-1.565, 10.431, 7.553], [-2.594, 2.116, 7.466], [-6.201, 6.183, 7.562], [-2.269, 6.225, 7.584], [-3.949, 10.551, 8.882], [0.004, 5.793, 8.888], [-4.289, 6.281, 9.386], [-0.015, 1.994, 9.313], [-4.434, 8.621, 10.231], [3.332, 8.106, 10.284], [1.146, 3.991, 10.294], [-2.507, 2.005, 10.38], [0.225, 7.614, 10.397], [-0.855, 9.858, 11.106], [-3.959, 8.781, 12.217], [0.229, 6.772, 12.292], [-1.88, 2.684, 12.255], [-6.007, 4.702, 12.324], [3.448, 7.735, 12.289], [-2.906, 5.713, 12.337], [1.182, 3.655, 12.31], [0.278, 1.66, 12.399], [-2.92, 11.05, 12.454], [-3.928, 3.815, 12.452], [-4.962, 6.63, 12.417], [-1.988, 7.661, 12.438], [2.289, 5.598, 12.452], [1.537, 8.7, 12.433], [-0.906, 4.758, 12.527], [-1.926, 2.477, 14.51], [-3.953, 8.764, 14.516], [1.405, 3.587, 14.544], [0.267, 6.917, 14.548], [-6.001, 4.749, 14.59], [3.284, 7.799, 14.568], [-2.875, 10.922, 14.49], [-3.03, 5.784, 14.606], [-1.855, 7.805, 14.512], [-3.931, 3.641, 14.525], [0.228, 1.576, 14.524], [-0.733, 9.843, 14.636], [-4.983, 6.766, 14.565], [-0.844, 4.697, 14.517], [2.306, 5.708, 14.543], [1.258, 8.842, 14.601], [1.31, 8.846, 16.81], [2.324, 5.698, 16.731], [-2.936, 10.907, 16.654], [-1.892, 7.784, 16.743], [-0.844, 4.675, 16.67], [0.176, 1.603, 16.734], [-4.946, 6.772, 16.792], [-3.872, 3.643, 16.732], [1.256, 3.645, 16.748], [-6.012, 4.687, 16.762], [-2.88, 5.712, 16.78], [-1.854, 2.604, 16.751], [3.337, 7.802, 16.768], [-3.938, 8.84, 16.747], [-0.821, 9.884, 16.721], [0.232, 6.756, 16.755], [0.182, 6.673, 18.977], [1.182, 3.696, 18.997], [-3.889, 8.932, 18.992], [-2.802, 5.669, 18.989], [-1.8, 2.687, 19.007], [3.423, 7.734, 18.985], [-6.058, 4.592, 18.953], [-0.896, 9.929, 18.964], [0.227, 1.561, 18.944], [-2.893, 10.915, 18.897], [-3.934, 3.641, 18.965], [1.256, 8.834, 19.003], [2.298, 5.72, 18.971], [-4.967, 6.765, 18.995], [-1.858, 7.794, 18.964], [-0.807, 4.68, 18.907]]}}], "notes_on_the_results": {"notes": ["in cell 3 the two interfaces together are rich in the semiconductor's anions, as the search could choose among a face's endings and add atoms; a real contact with fewer to draw on could have another barrier", "at electron barriers under 0.08 eV the Fermi level is inside r²SCAN's own conduction band, whose electrons may hold the barrier up", "the search could add or remove atoms at the chemical potentials given, as if from a reservoir, and the interface energy includes what that gained; had the two crystals been their only source, with pure elements left over or the alloy's proportions shifted, the same cells would give 1.77 J/m², or less if those elements reacted in turn", "along (001) this ordered alloy is a stack of pure planes, and the search tried only three of each face's four endings, so which parent compound's layer meets the contact, and a surplus of up to a plane, may come from that limit or from only a slight preference"]}, "run_times": ["structure search with the learned potential PET-MAD, 4 runs (165 to 223 atoms): 459 to 611 s each on 16 vCPUs (Intel Xeon).", "r²SCAN relaxation in our DFT code, 4 runs (165 to 223 atoms): 542 to 712 s each on 16 vCPUs (AMD EPYC).", "r²SCAN single point in our DFT code (165 atoms): 365 s on 60 vCPUs (AMD EPYC).", "r²SCAN single point in our DFT code, 3 runs (171 to 223 atoms): 206 to 391 s each on 60 vCPUs (Intel Xeon)."]}